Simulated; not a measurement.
{"formula": "Y3CuGeSe7", "space_group": "P6_3", "property": "point defect", "of": {"defect": "Mg on Cu's site"}, "method": {"name": "r²SCAN supercell at one k-point, searched from several starting structures in PBEsol, corrected for its size, and set against HSE06's band edges", "program": "VASP 6.6.1, with our DFT code for the band edges and the permittivity, and pydefect 0.10.1 for the correction"}, "notes": ["Charges from +1 to −1 were calculated, in a supercell of 48 atoms whose images lie 10.3 Å apart. There, at one mean-value k-point, away from Γ, VASP relaxed ten defect structures with PBEsol, and then, with r²SCAN, the best at each charge that the defect held. A relaxation stops, often at its first step in the second functional, once it is predicted to gain under 4 meV more in the first or 8 meV in the second, and that gain is counted. One that runs out of steps may have up to 50 meV left. The size correction (after Kumagai and Oba) uses a static permittivity of 16.2 to 16.9 by axis.", "Only the nearest neighbours are listed, so longer bonds may be left out.", "The remaining notes are on the crystal's structure and ground state.", "r²SCAN puts Cu's and Ag's filled d levels too high, so such a compound's gap is typically 0.6 to 1.1 eV too narrow, and can close."], "caution": "Some of these results are doubtful; see the notes after them.", "structure": {"cell": {"a": 10.267, "c": 6.18}, "sites": [["Y", "6c", 0.1406, 0.3573, 0], ["Cu", "2a", 0, 0, 0.4282], ["Ge", "2b", "1/3", "2/3", 0.5832], ["Se", "2b", "1/3", "2/3", 0.2038], ["Se", "6c", 0.0938, 0.5724, 0.7456], ["Se", "6c", 0.1064, 0.2615, 0.4491]], "relaxed_in": "r²SCAN", "starting_structure": "a calculated one from the Materials Project"}, "values": {"host_band_gap_eV": 2.06, "stable_charges": [1, 0], "transition_levels": [{"charges": "+1/0", "above_valence_band_eV": 2.04, "below_conduction_band_eV": 0.02, "kind": "shallow donor"}], "formation_energy_with_fermi_level_at_valence_band_top_eV": {"+1": -0.29, "0": 1.75}, "formation_energy_with_fermi_level_in_mid_gap_eV": 0.74, "growth_for_these_energies": {"favours_the_defect": "most", "chemical_potentials_from_elements_at_0_K_eV": {"Mg": -2.52, "Cu": -0.2}, "in_equilibrium_with": ["the phases into which the crystal would decompose, in its place", "elemental Ge", "solid GeSe₂ from the Materials Project", "solid Cu₅Ge₂Se₇ (structure by analogy)", "solid Mg₂GeSe₄ from the Materials Project"]}}, "ground_state": {"method": "r²SCAN", "program": "our DFT code", "energy_above_hull_meV_per_atom": 9, "magnetic_order": "none"}, "notes_on_the_results": {"notes": ["Aligned by the mean electrostatic potential, HSE06's valence-band top lies 0.40 eV below r²SCAN's, and its conduction-band bottom 0.17 eV above r²SCAN's, whose gap is 1.49 eV with the supercell's settings. Unless it is said below, a deep level stays put while those edges move, so its depth changes by that edge's shift.", "The level (+1/0) is shallow: no deeper state of its electron was found by a search that began in PBEsol, and a hydrogen-like model with a calculated band mass of 0.48 free-electron masses binds it by roughly 0.024 eV.", "At a charge of +1, it has 6 Se at 2.55 to 3.02 Å and 1 Cu at 2.61 Å, where Cu had 3 Se at 2.34 Å, and lies 1.1 Å off the site.", "These energies put the crystal 9 meV per atom above its competing phases of other formulas, which is within the functional's error, so it is taken as level with them, which narrows the chemical potentials' range or fixes them.", "At a charge of −1 the extra electrons spread widely from each of the search's usual starting structures that settled in PBEsol, whose conduction band lies too low. So four distorted starting structures were relaxed again at a k-point where that band lies 0.28 eV higher. None gave a settled structure with those electrons localised in the gap. A DX centre isn't ruled out.", "These further numbers aren't settled. A state at a charge of −1 isn't counted, since a carrier is too loosely held for this method to be trusted on its energy. If it is counted, then by r²SCAN's own states, at +1 and −1, (+1/−1) lies 0.04 eV below the conduction-band bottom. A carrier in a wide orbital is counted from its band edge there, and moves with it from r²SCAN to HSE06. The energy of so spread an electron depends on the cell. At its one k-point, the perfect crystal's lowest empty level lies 0.18 eV above the conduction-band bottom.", "With the Fermi level less than 0.29 eV above the valence-band top its energy is below zero, so it would form until it had pushed the Fermi level back."], "on_the_method": {"known_error": "Twenty donors' levels were 0.15 eV from measured ones on average, but the seven deeper than 0.1 eV were 0.4 off and the worst 1.4; formation energies were 0.5 eV off for Schottky and Frenkel pairs, nearly all in halides, and a like calculation of neutral oxygen vacancies was 0.8 eV off."}}, "run_times": {"this_property": ["Our DFT code, r²SCAN single point (24 atoms, 36 k-points): 33 s on 4 vCPUs (AMD EPYC).", "Our DFT code, HSE06 single point with band energies (24 atoms, 45 k-points, bands at 2 k-points): 3.8 min on 32 vCPUs (AMD EPYC).", "Our DFT code, r²SCAN single point with band energies (24 atoms, 45 k-points, bands at 4 k-points): 33 s on 4 vCPUs (AMD EPYC).", "Our DFT code, r²SCAN DFPT Γ-point phonons, permittivity and Born charges with their ground state (24 atoms, 45 k-points, further k-points of its own for the field's response): 3.3 min on 16 vCPUs (AMD EPYC).", "pydefect, finite-size charge corrections, 10 runs: 2 s each on 4 vCPUs (Intel Xeon), summing to 20 s.", "Its runs, timed or not, include those on the perfect crystal, and any on an element, but not those behind its hull of competing phases."]}}